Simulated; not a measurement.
{"formula": "Na2Li3IrO6", "space_group": "C2/m", "property": "Bader charges", "method": {"name": "r²SCAN, with Bader's analysis of the density", "program": "our DFT code", "known_error": "In our tests on over 100 crystals, our DFT code's and VASP's mean charges of an element differed by 0.01 e in the median, and by about 0.3 e at most, in perchlorates, where our DFT code's match a calculation with all the electrons."}, "notes": ["A Bader charge is not an oxidation state: in a salt it's usually smaller, and in an alloy it also counts how the atoms share the space.", "Our own script averages the atoms' charges, and gives any maximum of the density on a bond between two like atoms of a non-metal or metalloid to those atoms.", "Electrons between the atoms, as in an electride, count as an atom's unless the density has a maximum there.", "The values leave out spin–orbit coupling.", "The remaining notes are on the crystal's structure and ground state.", "Without a U, r²SCAN can turn an insulating oxide or halide with moments into a metal.", "The magnetic orders were compared without spin–orbit coupling, which is strong on Ir, and can change which is lowest.", "r²SCAN can give a metal moments that are too large, or that the real one lacks, and can choose the wrong order."], "values": {"mean_charges_e": {"Na": 0.86, "Li": 0.91, "Ir": 2.37, "O": -1.14}, "mean_basin_volumes_Å3": {"Na": 7.2, "Li": 3.2, "Ir": 10.2, "O": 14.7}}, "structure": {"cell": {"a": 5.417, "b": 9.571, "c": 5.056, "beta": 110.89}, "sites": [["Na", "4g", 0, 0.17, 0], ["Li", "2c", 0, 0, 0.5], ["Li", "4h", 0, 0.3513, 0.5], ["Ir", "2b", 0, 0.5, 0], ["O", "4i", 0.2899, 0, 0.2323], ["O", "8j", 0.219, 0.361, 0.2456]], "relaxed_in": "r²SCAN", "starting_structure": "a calculated one from the Alexandria database"}, "ground_state": {"method": "r²SCAN", "program": "our DFT code", "energy_above_hull_meV_per_atom": 47, "magnetic_order": "ferromagnetic"}, "run_times": {"this_property": ["Our DFT code, r²SCAN single point with Bader charges (12 atoms, 864 k-points, spin-polarised): 58 s on 16 vCPUs (Intel Xeon)."]}}